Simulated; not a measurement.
{"formula": "AgCuHgSnS4", "space_group": "I-4", "property": "surface energy and work function", "of": {"face": "(1 0 1)", "terminations": ["half a plane of Hg, with S at 0.75 Å beneath it as cut", "half a plane of Hg, with S at 0.56 Å beneath it as cut"]}, "method": {"name": "r²SCAN on a slab", "program": "dft", "known_error": "In our r²SCAN tests, work functions were 0.2 eV too low on average and up to 0.7 (37 faces of 16 crystals), and five elements' mean surface energies within 21% of measurement; compounds' are untested."}, "notes": ["The surface stress is rough: in our test on one face of a metal, it went from 0.8 to 1.9 N/m with the mesh and the thickness.", "The cut leaves half of one plane on each side, and a face that ends in a whole plane can have very different values.", "The cut breaks 5.6 Hg–S (2.59 Å), 2.8 Ag–S (2.55 Å) and 2.8 Cu–S (2.29 Å) bonds per nm², for the two new faces together.", "The slab's two sides differ, so its energy and stress are their means, and any pair of numbers is in the order of the terminations.", "The slab is bare and stoichiometric. A learned potential (PET-OMat) chose its cut and starting positions, from which r²SCAN relaxed it, with its middle held. A reconstruction may have been missed, and no other thickness was tried.", "The values leave out spin–orbit coupling.", "The remaining notes are on the crystal's structure and ground state.", "r²SCAN puts Cu's and Ag's filled d levels too high, so such a compound's gap is typically 0.6 to 1.1 eV too narrow, and can close."], "caution": "Some of these results are doubtful; see the notes after them.", "structure": {"cell": {"a": 5.737, "c": 11.142}, "sites": [["Ag", "2a", 0, 0, 0], ["Cu", "2b", 0, 0, 0.5], ["Hg", "2c", 0, 0.5, 0.25], ["Sn", "2d", 0, 0.5, 0.75], ["S", "8g", 0.2199, 0.2426, 0.6176]], "relaxed_in": "r²SCAN", "starting_structure": "a calculated one from the Open Quantum Materials Database", "slab": {"atoms": 48, "thickness_A": 15.3, "surface_cell": {"a": 6.89, "b": 10.65, "gamma": 101.5}}}, "values": {"mean_surface_energy_J_per_m2": 0.38, "work_function_eV": null, "mean_tensile_surface_stress_averaged_over_directions_N_per_m": -0.2, "outer_atoms_move_out_from_slab_middle_A": [{"Hg": -1.06}, {"Hg": -1.04}]}, "ground_state": {"method": "r²SCAN", "program": "dft", "energy_above_hull_meV_per_atom": 2, "magnetic_order": "none"}, "notes_on_the_results": {"notes": ["The crystal has next to no gap, but the slab has one of 0.54 eV, and its Fermi level is taken at the middle of that. So its levels are unreliable, and aren't given as values.", "Relaxing moves Hg atoms by up to 1.2 Å, so the values are of a face that has rearranged, and may no longer end as it was cut.", "The atoms of so soft a crystal can stay where the learned potential left them, with forces under the limit, so the outer atoms' moves are unsure.", "Another cut of this face gives 0.47 J/m², as the mean of its two sides."]}, "run_times": {"this_property": ["The learned potential PET-OMat, first guess at the structure, which DFT may not use (8 atoms): 11 s on 4 vCPUs (AMD EPYC).", "The learned potential PET-OMat, screening and relaxations of candidate slabs, 3 runs (at most 112 atoms): from 70 s (1 face) to 5.3 min (14 faces) on 16 vCPUs (AMD EPYC), summing to 7.7 min.", "r²SCAN relaxation in a fixed cell, 5 runs (cell with vacuum): from 77 s (48 atoms, 25 k-points, 7 steps) to 3.8 min (64 atoms, 16 k-points, 7 steps) on 16 vCPUs (AMD EPYC), summing to 12 min.", "r²SCAN single point, 10 runs: from 38 s (8 atoms, 1,260 k-points) to 7.0 min (48 atoms, 48 k-points, cell with vacuum) on 16 vCPUs, summing to 21 min.", "r²SCAN single point with band energies, 3 runs (cell with vacuum): from 2.5 min (32 atoms, 60 k-points, bands at 22 k-points) to 4.5 min (48 atoms, 49 k-points, bands at 20 k-points) on 16 vCPUs, summing to 10 min.", "Together these used 14 vCPU-hours.", "These runs were for 5 cuts of its faces together."]}}